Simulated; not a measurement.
{"formula": "Y3Ag3SnSe8", "space_group": "R-3m", "property": "Mössbauer parameters", "of": {"nucleus": "119Sn"}, "method": {"name": "r²SCAN+rVV10", "program": "dft", "known_error": "In our tests its isomer shifts missed 27 measured ones by 0.12 mm/s on average, and its splittings were typically a quarter off, and too large for tin(II)."}, "notes": ["The parameters are for atoms at rest. Velocities are for the γ ray of 23.87 keV. The splitting has the sign of eQVzz, for the excited level's tabulated quadrupole moment Q of −132 mb (Stone, IAEA, INDC(NDS)-0833, 2021).", "The isomer shift is against CaSnO₃ or SnO₂, from the density at the nucleus by a straight line that is fitted to the measured shifts of 27 sites. How well it ranks similar crystals hasn't been tested.", "Spin–orbit coupling is left out, which can move the gradients at and beside Sn. In our tests it moved some heavy elements' by next to nothing, and Bi's in Bi₂Se₃ by over half.", "The remaining notes are on the crystal's structure and ground state.", "r²SCAN+rVV10 puts Cu's and Ag's filled d levels too high, so such a compound's gap is typically 0.6 to 1.1 eV too narrow, and can close."], "values": {"sites": {"Sn": {"isomer_shift_mm_per_s": 1.45, "quadrupole_splitting_mm_per_s": 0.22, "Vzz_1e21_V_per_m2": -2.67, "asymmetry": 0, "Vzz_axis": "along c"}}}, "structure": {"cell": {"a": 8.157, "c": 19.502}, "sites": [["Ag", "9d", 0.5, 0, 0.5], ["Y", "9e", 0.5, 0, 0], ["Sn", "3a", 0, 0, 0], ["Se", "6c", 0, 0, 0.2526], ["Se", "18h", 0.1586, 0.8414, 0.0807]], "relaxed_in": "r²SCAN+rVV10", "starting_structure": "a calculated one from the Alexandria database"}, "ground_state": {"method": "r²SCAN+rVV10", "program": "dft", "energy_above_hull_meV_per_atom": 52, "magnetic_order": "none"}, "notes_on_the_results": {"notes": ["By Löwdin's projections, Sn's valence shell holds 1.27 s and 2.03 p electrons, of which the p orbital along the axis of Vzz holds 0.69 electrons, and the two across it 0.67 each on average. These counts move charge from anions to cations, so they compare only between sites with like neighbours, and to about 0.03 electron. In our tests an imbalance of under 0.2 electron followed the gradient poorly. In a few test crystals an s electron was worth about +3.6 mm/s of shift, and a p electron −0.4."]}, "run_times": {"this_property": ["r²SCAN+rVV10 single point with electric field gradients, 2 runs (15 atoms): 12 s (6×6×6 k-mesh) and 25 s (8×8×8 k-mesh) on 16 vCPUs (AMD EPYC).", "r²SCAN+rVV10 single point (15 atoms, 6×6×6 k-mesh): 23 s on 16 vCPUs (AMD EPYC).", "Together these used 16 vCPU-minutes."]}}